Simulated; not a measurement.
{"formula": "ZrGeO4", "space_group": "I4_1/a", "property": "relaxed structure and ground state", "method": {"name": "r²SCAN", "program": "dft", "in_general": "The crystal is relaxed with density functional theory in a plane-wave PAW code, using r²SCAN, a meta-GGA functional, with spin. DFT starts from a learned potential's guess (PET-MAD or PET-OMat) where that lies near the starting structure, and from the starting structure too where the guess goes far. A few collinear magnetic orders are tried wherever a moment survives, and the relaxation keeps the starting symmetry unless such an order lowers it. All this is at 0 K, for perfectly ordered crystals, without zero-point energy, spin–orbit coupling, a Hubbard U or long-range dispersion forces."}, "structure": {"origin_choice": 2, "cell": {"a": 4.872, "c": 10.595}, "sites": [["Zr", "4a", 0, 0.25, 0.125], ["Ge", "4b", 0, 0.25, 0.625], ["O", "16f", 0.172, 0.0166, 0.2935]], "relaxed_in": "r²SCAN", "starting_structure": "a measured one from the Crystallography Open Database", "before_relaxation": {"space_group": "I4_1/a", "origin_choice": 2, "cell": {"a": 4.866, "c": 10.55}, "sites": [["Zr", "4a", 0, 0.25, 0.125], ["Ge", "4b", 0, 0.25, 0.625], ["O", "16f", 0.1726, 0.0164, 0.2928]]}}, "values": {"volume_Å3_per_atom": 10.48, "density_g_per_cm3": 6.02, "formation_energy_eV_per_atom": -2.801, "cohesive_energy_eV_per_atom": 6.29, "band_gap_eV": 4.6, "least_direct_gap_eV": 4.73, "magnetic_order": "none"}, "measured": ["Measured at an unlisted temperature: a = 4.866 Å and c = 10.550 Å (Ennaciri et al., Materials Research Bulletin 19, 793, 1984; COD 1542115). The relaxed volume is 0.7% larger. In the measured cell, the relaxed fractional coordinates put every atom within 0.01 Å of its measured place."], "notes_on_the_results": {"notes": ["Relaxed ZrGeO₄: space group I4_1/a, 12 atoms in the primitive cell, 10.48 Å³ per atom, 6.02 g/cm³", "Neighbours: Zr has 8 O (4 at 2.14 and 4 at 2.28 Å) [ZrO₈ triangular dodecahedron]. Ge has 4 O at 1.77 Å [GeO₄ tetrahedron, angles 104 to 122°]. O has 1 Ge at 1.77 Å and 2 Zr at 2.14 and 2.28 Å. The shortest Zr–Ge distance is 3.45 Å, Zr–Zr 3.60 Å and Ge–Ge 3.60 Å.", "Formation energy: −2.801 eV per atom, from ω-Zr (space group P6/mmm, lower in r²SCAN than its usual form), Ge (space group Fd-3m) and O₂ molecules.", "Magnetism: no moments survive from a start with parallel spins.", "Band gap (r²SCAN): 4.60 eV, indirect, from Γ to a point near k = (0.55, 0.13, 0.02). The least direct gap is 4.73 eV, at a point near k = (0.58, 0.1, 0.03). Here k is in the reciprocal axes of the conventional cell."]}, "run_times": {"this_calculation": ["r²SCAN single point, 2 runs (12 atoms): 12 s (75 k-points, spin-polarised) and 12 s (288 k-points) on 4 vCPUs (Intel Xeon).", "r²SCAN relaxation (12 atoms, 75 k-points, 5 steps): 9 s on 4 vCPUs (Intel Xeon).", "r²SCAN single point with band energies, 3 runs (12 atoms, 75 k-points): from 9 s (bands at 19 k-points) to 21 s (bands at 81 k-points) on 4 vCPUs (Intel Xeon), summing to 41 s.", "Together these used 4.9 vCPU-minutes."]}}